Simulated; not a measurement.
{"title": "A matched pair for the selective deposition of Ru: Ru(tmm)(CO)₃, with no inhibitor, on O-covered Mo and on SiO₂", "precursor": "Ru(tmm)(CO)₃ [tricarbonyl(trimethylenemethane)ruthenium]", "co-reactant": "H₂ [hydrogen]", "series": ["Selective deposition: Ru(tmm)(CO)₃ [tricarbonyl(trimethylenemethane)ruthenium], with no inhibitor, on two surfaces. The first is each member in turn, and the second is amorphous SiO₂ with 4.1 OH per nm²", "Selective deposition: each precursor, with no inhibitor, on two surfaces. The first is Mo(110), with half a layer of O in threefold hollows (2×1), and the second is amorphous SiO₂ with 4.1 OH per nm²"], "method": "Plane-wave PAW DFT, on periodic slabs. Learned potentials quenched any glass and proposed the poses and paths, and r²SCAN+rVV10 refined the lowest, so it gives the structures, bond lengths and charges. The other functionals' energies are single points on those structures, with hybrids only where the slab has a gap. A lower pose or path may exist, and only a few sorts of first reaction were searched.", "known_errors": "Such calculations failed our test of whether they predict a measured selectivity. A kinetic rule, which we fixed beforehand, turned their energies into a call of growth on one surface, on the other, or with no selectivity. It was right for 22 of 50 published cases (44%), where always saying “no selectivity” is right for 25. Of the 25 selective cases it got 6 and had 3 backwards, and it called 9 of the other 25 selective. Where all the functionals agreed it was right for 19 of 38. On 24 further cases it got 11, as does that same guess. This tests the slabs, the energies and that rule together, and says nothing of any one energy's accuracy. The simpler comparisons of rates that are given here weren't tested themselves, and neither they nor the methods' agreement should be read as a forecast of whether or where a film grows. Each surface is one small, ideal patch, which is taken to stay as it is. A rate is that of the most reactive site that was found, however scarce, so a face with few such sites can seem as reactive as one with many. Steps, grain boundaries, dirt, later reactions, the precursor's decomposition in the gas and the growth of nuclei are left out, so a ratio of first steps' rates isn't a film's selectivity. This method's transition states missed our check against measurements: r²SCAN+rVV10 put 18 of 19, mostly of small molecules on silicon and metals, lower against the gas than experiments do, and was off by 0.38 eV on average (76% of their mean size, or 3.7 decades in a rate at 250 °C), and rev-vdW-DF2 by 0.30 eV (59%). A second check judged r²SCAN+rVV10's mean errors by pass marks that we fixed beforehand. Its measurements are mostly of small molecules, and its desorptions mostly of weakly bound ones, near 200 K. The 55 free-energy barriers to desorption from metals were 22% off, mostly too high, which passes, but is no better than guessing one value for all (rev-vdW-DF2 was 30% off, mostly too low, and misses). Without Au and Ag r²SCAN+rVV10's error is 32%, which would miss. The 31 on bare oxides and graphite were 18% off, which passes (rev-vdW-DF2 was 29% off, and misses). The 20 prefactors of desorption were 1.5 decades off, mostly too high, which only just passes, but is no better than guessing one value for all. The 16 free-energy barriers to a first reaction on metals were 26% off, mostly too low, which misses (rev-vdW-DF2 was 26% off, mostly too low, and misses). The 14 free-energy barriers to a layer's decomposition on metals were 51% off, mostly too high, which misses, and is no better than guessing one value for all (rev-vdW-DF2 was 50% off, and misses). The worst was four times too high, in a perfect layer that left its fragments no free site, and 3 more layers gave no value. The 10 chances that a precursor reacts at a collision were 4.2 decades off, too high in 8, which misses, and is no better than guessing one value for all (rev-vdW-DF2 was 4.0 decades off, too high in 8, and misses). About half of those references are our estimates from the dose that saturates a face, whereas the calculation is for its best site. The 12 chances that H₂ or CH₄ reacts at a collision with a metal were 1.6 decades off, too high in 12, which passes (rev-vdW-DF2 was 1.0 decades off, too high in 10, and passes). The 43 full layers' densities were 27% off, which misses. On metals the outcome was right for 42 of 43 molecules that react on heating, and 18 of 27 that leave whole, which misses. Another 5 of its slowest cases hadn't ended. No rate was checked for a precursor of Mo, Ru or Hf, on a native oxide, or for any precursor on a layer. The SiO₂ slab isn't in its lowest form. The values here count from the slab as it was prepared, unless they say otherwise.", "definitions": "Energies are electronic ones, in eV, with no zero-point term. A binding energy, a top and a reaction energy count from the surface and the molecule apart, and are negative where they lie lower. A reaction's top is its highest saddle, or what stands in for one, and its products may lie higher still. Its barrier is that top above the whole molecule's bound state, as it's given. No barrier was searched between that state and the gas or a path's start, so the desorption barrier is taken as the binding's size. A reaction's values are those of the site where its path was followed, and its product may lie lower at another. A table of the fastest reaction's rates takes each method's own fastest at each temperature. A star marks what is bound to the surface, and ·H a molecule or ligand that has taken up a hydrogen.", "rates": {"about": "Rates are by transition-state theory, from each named method's energies on r²SCAN+rVV10's structures, with a value for each temperature. The spread is the range of the methods' logarithms. rev-vdW-DF2 and optB88-vdW are close kin, so their agreement shows little. Gases are ideal, with their translation, rigid rotation, symmetry number and spin. Calculated vibrations are r²SCAN+rVV10's harmonic ones, of the whole molecule and of the surface's light atoms that it engages. A small imaginary one counts as real, and any under 50 cm⁻¹ is raised to that. Estimated vibrations come from a rule of ours, which turns a gas's rigid motions into soft vibrations and is fitted to calculated ones, so their prefactors are only typical ones. On 919 calculated states, most of them outside that fit, it misses the free energy's thermal part by 12% on average (about 13-fold in a rate at 280 °C), and by far more with bulky ligands, so it's shifted to match a like calculated state where there is one. Where H₂ meets a precursor's fragment, the estimate for a top or an added product is instead the median of the like calculated ones, which misses those by 7% on average. Every site is taken to cover 0.2 nm², to match the calculated one, to ignore its neighbours and to trap each molecule that strikes it while it's empty. Desorption follows from that by detailed balance. “At once” marks a constant over kT/h, about 10¹³ s⁻¹, where this theory fails and no spread is given. A reaction's rate is how fast an unreacted site is converted for good, if that were its only reaction. A product can fall back until its by-product leaves, or until a further step uses it up, which is assumed to take a second. Only the time that a site spends unreacted is counted, so a rate can exceed that step's. An H atom that splits off an arriving molecule on a metal is assumed not to return. The rate includes the wait for a molecule, so it can't exceed the collisions, and methods that all reach that limit may still differ on the barrier. Tunnelling, other conformers and a weakly bound molecule's free gliding are left out, so the spread isn't the whole error. These are single steps on an ideal face, and not rates of growth.", "celsius": [150, 250, 350], "pressures_Pa": {"precursor": 10, "co-reactant": 100}}, "surfaces": {"O-covered Mo": {"is": "Mo(110), with half a layer of O in threefold hollows (2×1)", "note": "The pattern of O is borrowed from W(110).", "work_function_eV": {"r²SCAN+rVV10": 5.17}}, "SiO₂": {"is": "amorphous SiO₂ with 4.1 OH per nm²", "note": "This is one patch of 1.5 nm² of one glass, whose sites differ from each other and from other patches'. It has strained small rings, and hollows about 5 Å deep.", "its_form_here": "These are the values of another form of the surface, 0.02 eV below the prepared one in r²SCAN+rVV10, to which it relaxed once a molecule was taken off.", "slab's_band_edges_from_the_vacuum_eV": {"r²SCAN+rVV10": {"highest_filled": -7.92, "lowest_empty": -1.73}, "HSE06-D3(BJ)": {"highest_filled": -8.86, "lowest_empty": -1.55}}}}, "precursor_on_the_clean_surfaces": {"O-covered Mo": {"doubts": ["Some of these results are doubtful; see the notes after them."], "whole_molecule": {"held_by": "4 bonds between its C and the face's Mo, 3 bonds between its O and the face's Mo and 1 bond between its Ru and the face's Mo", "shortest_distances_Å": {"its C to the face's Mo": 2.2, "its O to the face's Mo": 2.16, "its Ru to the face's Mo": 3.04}, "its_most_stretched_bond": "C–O, by 14%", "bader_charge_of_the_bound_molecule_e": -1.03, "binding_energy_eV": {"r²SCAN+rVV10": -1.01, "rev-vdW-DF2": -0.69, "optB88-vdW": -0.71, "spread": "0.32 eV (32%)"}, "vibrations": "calculated"}, "fastest_reaction_by_r²SCAN+rVV10_at_250_C": {"equation": "Ru(tmm)(CO)₃ → C₇H₅O₃Ru* + H*, by C–H scission, on the face's metal atoms", "doubts": ["Some of these results are doubtful; see the notes after them."], "sort": "scission of one of its C–H bonds on the face's metal atoms", "lengths_at_its_top_Å": {"C–H, parting": 1.12}, "bader_charge_of_the_gas's_atoms_at_its_end_e": -0.51, "barrier_eV": {"r²SCAN+rVV10": 1.05, "rev-vdW-DF2": 0.92, "optB88-vdW": 0.8, "spread": "0.25 eV (24%)"}, "top_eV": {"r²SCAN+rVV10": 0.04, "rev-vdW-DF2": 0.23, "optB88-vdW": 0.09, "spread": "0.19 eV"}, "reaction_energy_eV": {"r²SCAN+rVV10": -1.06, "rev-vdW-DF2": -0.73, "optB88-vdW": -0.8, "spread": "0.33 eV (31%)"}, "vibrations": "calculated", "log10_prefactor_per_second_at_250_C": 14.2, "notes_on_the_results": {"doubts": ["By r²SCAN+rVV10 at 250 °C its H could return within a second, so its rate holds only if that H is carried off.", "Its saddle is very loose, or another motion's."]}}, "log10_rate_of_the_fastest_reaction_per_site_per_second": {"r²SCAN+rVV10": [-1.0, -1.5, -1.4], "rev-vdW-DF2": [-3.9, -3.3, -2.9], "optB88-vdW": [-2.2, -1.9, -1.7], "spread": [2.9, 1.8, 1.5]}, "other_reactions": [{"equation": "Ru(tmm)(CO)₃ → Ru(CO)₃* + tmm*", "doubts": ["Some of these results are doubtful; see the notes after them."], "r²SCAN+rVV10": {"top_eV": -0.57, "reaction_energy_eV": -1.24}, "notes_on_the_results": {"doubts": ["At 250 °C its product mostly falls back.", "On its path the molecule comes near its periodic image, so the values include that contact.", "Its reaction energy is that of a lower form of the product, to which no way was calculated."]}}, {"equation": "Ru(tmm)(CO)₃ → Ru(tmm)(CO)₂* + CO*", "r²SCAN+rVV10": {"top_eV": -0.46, "reaction_energy_eV": -1.22}, "notes_on_the_results": {"doubts": ["At 250 °C its product mostly falls back."]}}, {"equation": "Ru(tmm)(CO)₃ → RuC₆H₆O₂* + CO*", "r²SCAN+rVV10": {"top_eV": -0.46, "reaction_energy_eV": -1.22}, "notes_on_the_results": {"doubts": ["At 250 °C its product mostly falls back."]}}], "notes_on_the_results": {"doubts": ["The lowest pose, at -1.82 eV in r²SCAN+rVV10, has one of the molecule's own bonds open. It isn't taken as the bound molecule, as a reaction's path opens such a bond on its way. That can be easy, and a molecule that settles in that pose is held more firmly, and may face higher barriers, than is given."]}}, "SiO₂": {"cell": "1.45 nm², 101 atoms before the gas, 1×1 k-points and 540 eV", "whole_molecule": {"held_by": "1 hydrogen bond between its O and the face's H", "shortest_distances_Å": {"its O to the face's H": 2.04}, "bader_charge_of_the_bound_molecule_e": 0.04, "binding_energy_eV": {"rev-vdW-DF2": -0.73, "optB88-vdW": -1.06, "HSE06-D3(BJ)": -0.93, "ωB97M-V": -0.89}, "vibrations": "calculated", "desorption": {"log10_prefactor_per_second_at_250_C": 17.6, "log10_rate_constant_per_second": {"r²SCAN+rVV10": [8.8, 10.5, 11.6], "rev-vdW-DF2": [10.3, 11.7, 12.7], "optB88-vdW": [6.3, 8.5, 9.9], "HSE06-D3(BJ)": [7.9, 9.8, 11.0], "ωB97M-V": [8.4, 10.2, 11.4], "spread": [4.0, 3.2, 2.8]}}}, "fastest_reaction_by_r²SCAN+rVV10_at_250_C": {"equation": "O–H* + Ru(tmm)(CO)₃ → O–Ru(CO)₃(tmm·H)*", "doubts": ["Some of these results are doubtful; see the notes after them."], "sort": "addition of the face's O–H to its tmm ligand and its Ru", "lengths_at_its_top_Å": {"O–H, parting": 1.51, "H–C, forming": 1.3, "Ru–O, forming": 3.41}, "bader_charge_of_the_gas's_atoms_at_its_end_e": 0.73, "barrier_eV": {"r²SCAN+rVV10": 1.03, "rev-vdW-DF2": 0.96, "optB88-vdW": 0.96, "HSE06-D3(BJ)": 1.05, "ωB97M-V": 1.02, "spread": "0.09 eV (9%)"}, "top_eV": {"r²SCAN+rVV10": 0.17, "rev-vdW-DF2": 0.24, "optB88-vdW": -0.1, "HSE06-D3(BJ)": 0.12, "ωB97M-V": 0.13, "spread": "0.34 eV (200%)"}, "reaction_energy_eV": {"r²SCAN+rVV10": -1.23, "rev-vdW-DF2": -1.05, "optB88-vdW": -1.39, "HSE06-D3(BJ)": -1.19, "ωB97M-V": -1.33, "spread": "0.34 eV (28%)"}, "vibrations": "calculated", "log10_prefactor_per_second_at_250_C": 12.0, "notes_on_the_results": {"doubts": ["By r²SCAN+rVV10 at 250 °C its product mostly falls back, so its rate rests on the assumed further step, and would be higher if that is quicker.", "Its reaction energy is that of a lower form of the product, to which no way was calculated."]}}, "log10_rate_of_the_fastest_reaction_per_site_per_second": {"r²SCAN+rVV10": [-3.4, -3.8, -5.5], "rev-vdW-DF2": [-4.3, -5.5, -6.9], "optB88-vdW": [-0.3, -2.2, -4.2], "HSE06-D3(BJ)": [-2.8, -4.1, -5.8], "ωB97M-V": [-3.0, -3.0]}, "other_reactions": [{"equation": "Ru(tmm)(CO)₃ → Ru(tmm)(CO)₂* + CO", "doubts": ["Some of these results are doubtful; see the notes after them."], "r²SCAN+rVV10": {"top_eV": 1.03, "reaction_energy_with_the_by_product_in_the_gas_eV": 0.93}, "notes_on_the_results": {"doubts": ["Its saddle is very loose, or another motion's."]}}]}}, "co_reactant_on_the_clean_surface": {"O-covered Mo": {"whole_molecule": {"held_by": "2 bonds between its H and the face's Mo", "shortest_distances_Å": {"its H to the face's Mo": 1.92}, "its_most_stretched_bond": "H–H, by 14%", "bader_charge_of_the_bound_molecule_e": -0.11, "binding_energy_eV": {"r²SCAN+rVV10": -0.11, "rev-vdW-DF2": -0.03, "optB88-vdW": 0.02, "spread": "0.13 eV (118%)"}, "vibrations": "calculated", "desorption": {"log10_rate_constant_per_second": {"r²SCAN+rVV10": ["at once", "at once", "at once"], "rev-vdW-DF2": ["at once", "at once", "at once"], "optB88-vdW": ["at once", "at once", "at once"]}}}, "fastest_reaction_by_r²SCAN+rVV10_at_250_C": {"equation": "H₂ → H* + H*, on the face's metal atoms", "doubts": ["Some of these results are doubtful; see the notes after them."], "sort": "scission of its H–H bond on the face's metal atoms", "lengths_at_its_top_Å": {"H–H, parting": 1.01}, "bader_charge_of_the_gas's_atoms_at_its_end_e": -0.85, "barrier_eV": {"r²SCAN+rVV10": 0.01, "rev-vdW-DF2": 0.04, "optB88-vdW": 0.07, "spread": "0.06 eV"}, "top_eV": {"r²SCAN+rVV10": -0.1, "rev-vdW-DF2": 0.01, "optB88-vdW": 0.09, "spread": "0.19 eV (190%)"}, "reaction_energy_eV": {"r²SCAN+rVV10": -0.94, "rev-vdW-DF2": -0.77, "optB88-vdW": -0.67, "spread": "0.27 eV (29%)"}, "vibrations": "calculated", "notes_on_the_results": {"doubts": ["By r²SCAN+rVV10 at 250 °C its H could return within a second, so its rate holds only if that H is carried off."]}}, "log10_rate_of_the_fastest_reaction_per_site_per_second": {"r²SCAN+rVV10": [5.0, 4.7], "rev-vdW-DF2": [3.7, 3.7, 3.7], "optB88-vdW": [2.7, 2.9, 3.0]}, "other_reactions": [{"equation": "H₂ → H* + H*, with one H going to the face's O", "r²SCAN+rVV10": {"top_eV": 0.58, "reaction_energy_eV": -0.32}, "notes_on_the_results": {"doubts": ["At 250 °C its product mostly falls back."]}}]}}, "comparison": {"about": "These are calculated steps on ideal slabs, and no forecast of whether or where a film grows, even where the methods agree. A rule that we built on such steps called 22 of 50 published cases of selective deposition rightly (44%), where always saying “no selectivity” gets 25. What follows comes from the same states as the rates above. The precursor's uptake is how often an empty site gains it for at least a second. Where the bound molecule stays that long, every collision is assumed to count, less any that a calculated saddle before that state turns back. Otherwise it's the collisions times the chance of its likeliest reaction that leaves its central atom there. It has a range where a product can fall back or carry that atom off, or where the whole molecule, if it ignored its neighbours, would fill most sites but leaves within a second, as the further step that uses that state up takes a second or no time. Where r²SCAN+rVV10 has a by-product leave within that second, its calculated exit is the further step, and gives no range.", "log10_of_the_precursor's_uptake_on_O-covered Mo_over_that_on_SiO₂": {"r²SCAN+rVV10": ["2.4 to 7.5", "2.3 to 7.3", "1.5 to 8.3"], "rev-vdW-DF2": ["0.4 to 5.0", "0.5 to 5.9", "0.5 to 7.1"], "optB88-vdW": ["-1.9 to 3.2", "-1.4 to 4.4", "-1.1 to 5.8"], "spread": [4.3, 3.7, 2.6]}, "at_250_C": "By r²SCAN+rVV10, on O-covered Mo the precursor is taken up by reacting (Ru(tmm)(CO)₃ → C₇H₅O₃Ru* + H*, by C–H scission, on the face's metal atoms), at about 10^-1 s⁻¹, or at about 10^4 s⁻¹ if the product of another path (Ru(tmm)(CO)₃ → Ru(CO)₃* + tmm*), which can fall back, is used up at once. On O-covered Mo that reaction may have an easier way than the one that is given, so the rate may be too low. On O-covered Mo that holds only if the H that it loses doesn't return. On SiO₂ the precursor is taken up by reacting (O–H* + Ru(tmm)(CO)₃ → O–Ru(CO)₃(tmm·H)*), at about 10^-4 s⁻¹. Its calculated uptake is at least tenfold faster on O-covered Mo by r²SCAN+rVV10, but left undecided between the two by rev-vdW-DF2 and optB88-vdW."}, "run_times": {"about": "Measured hours of all the calculations that this pair draws on, most of which other records share. A card is a GPU.", "programs": ["dft", "dft", "PET-MAD-S 1.6.0", "dft-python", "simple-dftd3 1.7"], "r²SCAN+rVV10": {"core_hours": 1404.74, "card_hours": 0.11}, "rev-vdW-DF2": {"core_hours": 98.57}, "optB88-vdW": {"core_hours": 123.29}, "HSE06-D3(BJ)": {"core_hours": 5.19, "card_hours": 0.09}, "ωB97M-V": {"core_hours": 29.33, "card_hours": 0.23}, "searches, and other runs": {"core_hours": 287.81, "card_hours": 0.2}}}